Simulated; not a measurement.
{"series": "dissociative adsorption, as the site changes (reaction: SbH₃(g) → SbH₂* + H*; crystal: Si; face: (001)-2×1; cover of the other sites: none)", "what_changes": "the site", "about": "These values are gathered from the members' own records, and the series may have further members that aren't given here. A pair of members is compared in the methods that have both. The methods disagree on it if two put it in opposite orders, each by more than any stated margin, and it's otherwise too close to tell if one is within that margin. Signs are counted likewise. A percentage is null where the mean size is within the margin. Agreement between methods doesn't show that they're right.", "quantities": [{"quantity": "the barrier from the lowest earlier minimum on the surface to the saddle, in eV", "methods_and_checks": ["Plane-wave PAW DFT on slabs in the DFT code, with no zero-point terms. A learned potential proposed the structures, r²SCAN+rVV10 converged them, and any other method is a single point on those. This sort of step missed our check against measurements. Against 3 measured activation energies of hydrides' and HCl's sticking on Si(001) and Ge(001), with zero-point terms added and the lowest of our mechanisms for each, r²SCAN+rVV10 was off by 0.33 eV on average (98% of their mean size), and too low in each. On the same structures the error was 0.26 eV (77%) in HSE06-D3(BJ), 0.21 eV (62%) in rev-vdW-DF2, 0.19 eV (57%) in RPBE. An apparent activation energy of sticking is only a rough measure of the saddle's energy from the gas. RPBE has no dispersion term, so can put a state that dispersion binds, as it does a large adsorbed molecule, far too high. The methods' agreement is therefore also counted without it."], "members": [{"member": "at neighbouring atoms of two dimers in one row (bare Si and bare Si)", "note": "Its own record lists a doubt.", "r²SCAN+rVV10": 0.39, "HSE06-D3(BJ)": 0.53, "rev-vdW-DF2": 0.29, "RPBE": 0.29}, {"member": "at the two atoms of one dimer (bare Si and bare Si)", "note": "Its own record lists a doubt.", "r²SCAN+rVV10": 0.51, "HSE06-D3(BJ)": 0.59, "rev-vdW-DF2": 0.49, "RPBE": 0.46}], "agreement": {"margin": 0.03, "all methods but RPBE": {"on_each_member's_sign": {"agree": 2, "disagree": 0}, "on_each_pair's_order": {"agree": 1, "disagree": 0}}, "all methods": {"on_each_member's_sign": {"agree": 2, "disagree": 0}, "on_each_pair's_order": {"agree": 1, "disagree": 0}}, "HSE06-D3(BJ) against r²SCAN+rVV10": {"on_each_member's_sign": {"agree": 2, "disagree": 0}, "on_each_pair's_order": {"agree": 1, "disagree": 0}, "mean_difference": 0.11, "mean_absolute_difference_as_percent_of_the_mean_size": 24.4, "mean_absolute_difference_in_changes_between_members_as_percent_of_their_mean_size": 50.0}, "rev-vdW-DF2 against r²SCAN+rVV10": {"on_each_member's_sign": {"agree": 2, "disagree": 0}, "on_each_pair's_order": {"agree": 1, "disagree": 0}, "mean_difference": -0.06, "mean_absolute_difference_as_percent_of_the_mean_size": 13.3, "mean_absolute_difference_in_changes_between_members_as_percent_of_their_mean_size": 66.7}, "RPBE against r²SCAN+rVV10": {"on_each_member's_sign": {"agree": 2, "disagree": 0}, "on_each_pair's_order": {"agree": 1, "disagree": 0}, "mean_difference": -0.075, "mean_absolute_difference_as_percent_of_the_mean_size": 16.7, "mean_absolute_difference_in_changes_between_members_as_percent_of_their_mean_size": 41.7}}}, {"quantity": "the largest rise on the whole way from the reactants to the products, any desorption included, in eV", "methods_and_checks": ["Plane-wave PAW DFT on slabs in the DFT code, with no zero-point terms. A learned potential proposed the structures, r²SCAN+rVV10 converged them, and any other method is a single point on those. This sort of step missed our check against measurements. Against 3 measured activation energies of hydrides' and HCl's sticking on Si(001) and Ge(001), with zero-point terms added and the lowest of our mechanisms for each, r²SCAN+rVV10 was off by 0.33 eV on average (98% of their mean size), and too low in each. On the same structures the error was 0.26 eV (77%) in HSE06-D3(BJ), 0.21 eV (62%) in rev-vdW-DF2, 0.19 eV (57%) in RPBE. An apparent activation energy of sticking is only a rough measure of the saddle's energy from the gas. RPBE has no dispersion term, so can put a state that dispersion binds, as it does a large adsorbed molecule, far too high. The methods' agreement is therefore also counted without it."], "members": [{"member": "at neighbouring atoms of two dimers in one row (bare Si and bare Si)", "note": "Its own record lists a doubt.", "r²SCAN+rVV10": 0.39, "HSE06-D3(BJ)": 0.53, "rev-vdW-DF2": 0.29, "RPBE": 0.29}, {"member": "at the two atoms of one dimer (bare Si and bare Si)", "note": "Its own record lists a doubt.", "r²SCAN+rVV10": 0.51, "HSE06-D3(BJ)": 0.59, "rev-vdW-DF2": 0.49, "RPBE": 0.46}], "agreement": {"margin": 0.03, "all methods but RPBE": {"on_each_member's_sign": {"agree": 2, "disagree": 0}, "on_each_pair's_order": {"agree": 1, "disagree": 0}}, "all methods": {"on_each_member's_sign": {"agree": 2, "disagree": 0}, "on_each_pair's_order": {"agree": 1, "disagree": 0}}, "HSE06-D3(BJ) against r²SCAN+rVV10": {"on_each_member's_sign": {"agree": 2, "disagree": 0}, "on_each_pair's_order": {"agree": 1, "disagree": 0}, "mean_difference": 0.11, "mean_absolute_difference_as_percent_of_the_mean_size": 24.4, "mean_absolute_difference_in_changes_between_members_as_percent_of_their_mean_size": 50.0}, "rev-vdW-DF2 against r²SCAN+rVV10": {"on_each_member's_sign": {"agree": 2, "disagree": 0}, "on_each_pair's_order": {"agree": 1, "disagree": 0}, "mean_difference": -0.06, "mean_absolute_difference_as_percent_of_the_mean_size": 13.3, "mean_absolute_difference_in_changes_between_members_as_percent_of_their_mean_size": 66.7}, "RPBE against r²SCAN+rVV10": {"on_each_member's_sign": {"agree": 2, "disagree": 0}, "on_each_pair's_order": {"agree": 1, "disagree": 0}, "mean_difference": -0.075, "mean_absolute_difference_as_percent_of_the_mean_size": 16.7, "mean_absolute_difference_in_changes_between_members_as_percent_of_their_mean_size": 41.7}}}, {"quantity": "the saddle's energy from the gas, in eV", "methods_and_checks": ["Plane-wave PAW DFT on slabs in the DFT code, with no zero-point terms. A learned potential proposed the structures, r²SCAN+rVV10 converged them, and any other method is a single point on those. This sort of step missed our check against measurements. Against 3 measured activation energies of hydrides' and HCl's sticking on Si(001) and Ge(001), with zero-point terms added and the lowest of our mechanisms for each, r²SCAN+rVV10 was off by 0.33 eV on average (98% of their mean size), and too low in each. On the same structures the error was 0.26 eV (77%) in HSE06-D3(BJ), 0.21 eV (62%) in rev-vdW-DF2, 0.19 eV (57%) in RPBE. An apparent activation energy of sticking is only a rough measure of the saddle's energy from the gas. RPBE has no dispersion term, so can put a state that dispersion binds, as it does a large adsorbed molecule, far too high. The methods' agreement is therefore also counted without it."], "members": [{"member": "at neighbouring atoms of two dimers in one row (bare Si and bare Si)", "note": "Its own record lists a doubt.", "r²SCAN+rVV10": -0.58, "HSE06-D3(BJ)": -0.69, "rev-vdW-DF2": -0.53, "RPBE": -0.07}, {"member": "at the two atoms of one dimer (bare Si and bare Si)", "note": "Its own record lists a doubt.", "r²SCAN+rVV10": -0.45, "HSE06-D3(BJ)": -0.62, "rev-vdW-DF2": -0.32, "RPBE": 0.1}], "agreement": {"margin": 0.03, "all methods but RPBE": {"on_each_member's_sign": {"agree": 2, "disagree": 0}, "on_each_pair's_order": {"agree": 1, "disagree": 0}}, "all methods": {"on_each_member's_sign": {"agree": 1, "disagree": 1}, "on_each_pair's_order": {"agree": 1, "disagree": 0}}, "HSE06-D3(BJ) against r²SCAN+rVV10": {"on_each_member's_sign": {"agree": 2, "disagree": 0}, "on_each_pair's_order": {"agree": 1, "disagree": 0}, "mean_difference": -0.14, "mean_absolute_difference_as_percent_of_the_mean_size": 27.2, "mean_absolute_difference_in_changes_between_members_as_percent_of_their_mean_size": 46.2}, "rev-vdW-DF2 against r²SCAN+rVV10": {"on_each_member's_sign": {"agree": 2, "disagree": 0}, "on_each_pair's_order": {"agree": 1, "disagree": 0}, "mean_difference": 0.09, "mean_absolute_difference_as_percent_of_the_mean_size": 17.5, "mean_absolute_difference_in_changes_between_members_as_percent_of_their_mean_size": 61.5}, "RPBE against r²SCAN+rVV10": {"on_each_member's_sign": {"agree": 1, "disagree": 1}, "on_each_pair's_order": {"agree": 1, "disagree": 0}, "mean_difference": 0.53, "mean_absolute_difference_as_percent_of_the_mean_size": 102.9, "mean_absolute_difference_in_changes_between_members_as_percent_of_their_mean_size": 30.8}}}, {"quantity": "the adsorption energy, in eV", "methods_and_checks": ["Plane-wave PAW DFT on slabs in the DFT code, with no zero-point terms. A learned potential proposed the structures, r²SCAN+rVV10 converged them, and any other method is a single point on those. This sort of step missed our check against measurements. Against 3 measured activation energies of hydrides' and HCl's sticking on Si(001) and Ge(001), with zero-point terms added and the lowest of our mechanisms for each, r²SCAN+rVV10 was off by 0.33 eV on average (98% of their mean size), and too low in each. On the same structures the error was 0.26 eV (77%) in HSE06-D3(BJ), 0.21 eV (62%) in rev-vdW-DF2, 0.19 eV (57%) in RPBE. An apparent activation energy of sticking is only a rough measure of the saddle's energy from the gas. RPBE has no dispersion term, so can put a state that dispersion binds, as it does a large adsorbed molecule, far too high. The methods' agreement is therefore also counted without it."], "members": [{"member": "at neighbouring atoms of two dimers in one row (bare Si and bare Si)", "note": "Its own record lists a doubt.", "r²SCAN+rVV10": -0.97, "HSE06-D3(BJ)": -1.22, "rev-vdW-DF2": -0.82, "RPBE": -0.36}, {"member": "at the two atoms of one dimer (bare Si and bare Si)", "note": "Its own record lists a doubt.", "r²SCAN+rVV10": -0.96, "HSE06-D3(BJ)": -1.21, "rev-vdW-DF2": -0.81, "RPBE": -0.36}], "agreement": {"margin": 0.03, "all methods but RPBE": {"on_each_member's_sign": {"agree": 2, "disagree": 0}, "on_each_pair's_order": {"agree": 0, "disagree": 0, "too_close_to_tell": 1}}, "all methods": {"on_each_member's_sign": {"agree": 2, "disagree": 0}, "on_each_pair's_order": {"agree": 0, "disagree": 0, "too_close_to_tell": 1}}, "HSE06-D3(BJ) against r²SCAN+rVV10": {"on_each_member's_sign": {"agree": 2, "disagree": 0}, "on_each_pair's_order": {"agree": 0, "disagree": 0, "too_close_to_tell": 1}, "mean_difference": -0.25, "mean_absolute_difference_as_percent_of_the_mean_size": 25.9, "mean_absolute_difference_in_changes_between_members_as_percent_of_their_mean_size": null}, "rev-vdW-DF2 against r²SCAN+rVV10": {"on_each_member's_sign": {"agree": 2, "disagree": 0}, "on_each_pair's_order": {"agree": 0, "disagree": 0, "too_close_to_tell": 1}, "mean_difference": 0.15, "mean_absolute_difference_as_percent_of_the_mean_size": 15.5, "mean_absolute_difference_in_changes_between_members_as_percent_of_their_mean_size": null}, "RPBE against r²SCAN+rVV10": {"on_each_member's_sign": {"agree": 2, "disagree": 0}, "on_each_pair's_order": {"agree": 0, "disagree": 0, "too_close_to_tell": 1}, "mean_difference": 0.605, "mean_absolute_difference_as_percent_of_the_mean_size": 62.7, "mean_absolute_difference_in_changes_between_members_as_percent_of_their_mean_size": null}}}, {"quantity": "the reaction energy, in eV", "methods_and_checks": ["Plane-wave PAW DFT on slabs in the DFT code, with no zero-point terms. A learned potential proposed the structures, r²SCAN+rVV10 converged them, and any other method is a single point on those. This sort of step missed our check against measurements. Against 3 measured activation energies of hydrides' and HCl's sticking on Si(001) and Ge(001), with zero-point terms added and the lowest of our mechanisms for each, r²SCAN+rVV10 was off by 0.33 eV on average (98% of their mean size), and too low in each. On the same structures the error was 0.26 eV (77%) in HSE06-D3(BJ), 0.21 eV (62%) in rev-vdW-DF2, 0.19 eV (57%) in RPBE. An apparent activation energy of sticking is only a rough measure of the saddle's energy from the gas. RPBE has no dispersion term, so can put a state that dispersion binds, as it does a large adsorbed molecule, far too high. The methods' agreement is therefore also counted without it."], "members": [{"member": "at neighbouring atoms of two dimers in one row (bare Si and bare Si)", "note": "Its own record lists a doubt.", "r²SCAN+rVV10": -2.53, "HSE06-D3(BJ)": -2.61, "rev-vdW-DF2": -2.11, "RPBE": -1.67}, {"member": "at the two atoms of one dimer (bare Si and bare Si)", "note": "Its own record lists a doubt.", "r²SCAN+rVV10": -2.68, "HSE06-D3(BJ)": -2.8, "rev-vdW-DF2": -2.43, "RPBE": -1.98}], "agreement": {"margin": 0.03, "all methods but RPBE": {"on_each_member's_sign": {"agree": 2, "disagree": 0}, "on_each_pair's_order": {"agree": 1, "disagree": 0}}, "all methods": {"on_each_member's_sign": {"agree": 2, "disagree": 0}, "on_each_pair's_order": {"agree": 1, "disagree": 0}}, "HSE06-D3(BJ) against r²SCAN+rVV10": {"on_each_member's_sign": {"agree": 2, "disagree": 0}, "on_each_pair's_order": {"agree": 1, "disagree": 0}, "mean_difference": -0.1, "mean_absolute_difference_as_percent_of_the_mean_size": 3.8, "mean_absolute_difference_in_changes_between_members_as_percent_of_their_mean_size": 26.7}, "rev-vdW-DF2 against r²SCAN+rVV10": {"on_each_member's_sign": {"agree": 2, "disagree": 0}, "on_each_pair's_order": {"agree": 1, "disagree": 0}, "mean_difference": 0.335, "mean_absolute_difference_as_percent_of_the_mean_size": 12.9, "mean_absolute_difference_in_changes_between_members_as_percent_of_their_mean_size": 113.3}, "RPBE against r²SCAN+rVV10": {"on_each_member's_sign": {"agree": 2, "disagree": 0}, "on_each_pair's_order": {"agree": 1, "disagree": 0}, "mean_difference": 0.78, "mean_absolute_difference_as_percent_of_the_mean_size": 29.9, "mean_absolute_difference_in_changes_between_members_as_percent_of_their_mean_size": 106.7}}}]}